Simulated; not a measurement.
{"formula": "Fr2NaUCl6", "space_group": "Fm-3m", "property": "effective masses", "method": {"name": "r²SCAN+U without spin–orbit coupling or phonons, as the bare bands' conductivity masses, averaged over each edge's carriers at 300 K", "program": "The DFT code and BoltzTraP2 26.3.1"}, "notes": ["The distance to the next band is the least at one k-point, among the states within 0.1 eV of the edge.", "A density-of-states mass is that of one band with both spins which would hold as many carriers.", "The moments are held in their order, which a real crystal may have lost at 300 K. Another order, even of nearly the same energy, can halve or double a heavy mass.", "Values are capped at 50 mₑ. A heavier mass is only rough, and the interpolation's noise can make it far too light.", "These masses can depend strongly on the U, and with the same U two codes differed by a quarter in one of our tests. Real carriers in such a crystal may hop as small polarons, which are left out.", "In reality an actinide's 5f bands are much changed by spin–orbit coupling and by correlation, which are left out, so the figures for any edge that is made of them are only a rough guide.", "The remaining notes are on the crystal's structure and ground state.", "Nearly all the compounds of Fr from which the hull is built are copies of like elements' compounds, so a missing competing phase is likelier than usual.", "The ground state's moments on uranium are the spins alone, without the orbital moments that spin–orbit coupling brings. The real moments on uranium, and their order, may be quite different, or they may vanish.", "In our tests on UO₂, CeO₂ and CeF₃, the gap in r²SCAN+U was about 1 to 3 eV too narrow (against the measured gaps in Chen and Kaltsoyannis, J. Phys. Chem. C 126, 11426, 2022; Lukens et al., Chemical Science, 2023; and Itoh et al., Journal of Luminescence, 2009).", "With spin–orbit coupling a gap in r²SCAN+U is usually too narrow, so it needn't be nearer the real one than the gap without.", "r²SCAN+U can choose the wrong magnetic order, or give one to a crystal that really has none."], "caution": "Some of these results are doubtful; see the notes after them.", "structure": {"cell": {"a": 11.029}, "sites": [["Fr", "8c", 0.25, 0.25, 0.25], ["Na", "4a", 0, 0, 0], ["U", "4b", 0.5, 0.5, 0.5], ["Cl", "24e", 0.2502, 0, 0]], "relaxed_in": "r²SCAN+U (U = 1 eV on uranium)", "starting_structure": "a guess, made by putting other elements into another crystal's structure, with its cell estimated from like compounds, by learned potentials and a fit to DFT's volumes"}, "values": {"electron_mass_mₑ": 0.65, "electron_density_of_states_mass_mₑ": 0.37, "effective_density_of_conduction_states_at_300_K_per_cm3": 5.7e+18, "conduction_bottom_at": "Γ", "distance_to_the_next_conduction_band_of_its_spin_eV": 0.04, "distance_to_the_conduction_bottom_of_the_other_spin_eV": 0.05, "hole_mass_mₑ": "over 50", "hole_density_of_states_mass_mₑ": 24, "effective_density_of_valence_states_at_300_K_per_cm3": 3e+21, "valence_top_at": "L", "distance_to_the_next_valence_band_of_its_spin_eV": 0.0, "distance_to_the_valence_top_of_the_other_spin_eV": "over 3"}, "ground_state": {"method": "r²SCAN+U", "program": "dft", "energy_above_hull_meV_per_atom": 0, "magnetic_order": "ferromagnetic", "kind_of_order_is_decided_in_this_method": false}, "notes_on_the_results": {"notes": ["Holes, whose edge lies at L: 150 mₑ in all directions. Their density-of-states mass, that of one band with both spins which would hold as many carriers as all their valleys do, is 24.4 mₑ. At the edge's own wavevector, the next band of its spin lies 0.05 eV lower. Among the states within 0.1 eV of the edge, that vertical distance falls to zero. The other spin's edge lies about 3.33 eV lower.", "The remaining notes are on the crystal's structure and ground state.", "The magnetic order is undecided, since the lowest states are too close to rank with confidence. The spins lie 7.8 Å or more apart and hardly couple, so they would be paramagnetic at all but the lowest temperatures."], "on_the_method": {"known_error": "We have no test on magnets or on bands as narrow as its holes', whose masses depend strongly on the functional and the U, and whose real carriers often hop as small polarons."}}, "run_times": {"this_property": ["r²SCAN+U single point with band energies (10 atoms, 128 k-points, bands at 16 k-points, spin-polarised): 36 s on 4 vCPUs (Intel Xeon).", "r²SCAN+U single point with band energies, 4 runs (10 atoms, 128 k-points, spin-polarised): from 19 s (bands at 52 k-points) to 75 s (bands at 320 k-points) on 16 vCPUs (Intel Xeon), summing to 2.9 min.", "BoltzTraP2, band interpolation and Boltzmann transport (10 atoms, 11 bands, 60 irreducible k-points): 5 s on 4 vCPUs (Intel Xeon).", "Together these used 50 vCPU-minutes."]}}